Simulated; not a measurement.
{"step": "CH3C(CH)CC(CH2)CH3* → CH3C(CH)CC(CH)CH3* + H*", "face": "Ru(10-11)", "about": "Part of a network of reactions for the thermal atomic layer deposition of Ru on itself. The slab was cut from the crystal at rev-vdW-DF2's lattice (a = 2.711, c = 4.276 Å), and is 6.5 Å thick, with its lowest 50% of atoms held. In rev-vdW-DF2 its surface energy is 10% above that of the lowest face that was tried, (0001). In rev-vdW-DF2's tests of this slab with Cl, CO and an adatom, a finer k-mesh than the energies' moved an energy of adsorption by up to 0.02 eV (1.0%), a wider cell (where the site was the same) by 0.008 eV (0.4%), and more held layers by 0.09 eV (4.8%), where the percentages are of those energies' mean size.", "method": "Plane-wave PAW DFT in our DFT code. rev-vdW-DF2 made the structures and vibrations, from starts that learned potentials proposed, and r²SCAN+rVV10, optB88-vdW and RPBE are single points on those structures. optB88-vdW is close kin to rev-vdW-DF2, so their agreement shows little, and RPBE has no dispersion, so it binds large fragments too weakly. A star marks what is adsorbed. Each fragment is alone in its cell on a clean face, where a film that grows is crowded and rough. Energies are electronic, with no zero-point energy unless they say so. The slab is Ru56, with its lowest 28 atoms held, in a cell of 0.93 nm² by 25 Å, with a dipole correction. Its k-mesh is 2×2 shifted for structures and 3×3 for energies, which are extrapolated from a Gaussian smearing of 0.2 eV. Each energy had a search for lower electronic states. rev-vdW-DF2's also tested for a magnet, and the other methods have spin only where it found one. Wavenumbers are with the slab held still, so by the reduced mass the stretch of a bond to one of its atoms is too low, by up to about half where that atom is much the lighter. Reactants and products are each at their lowest found, and apart, from runs that aren't among those timed here. Atoms count as bonded within 1.22 times the sum of their covalent radii plus 0.1 Å, and hollows of different stacking aren't told apart.", "search": "The learned potential PET-MAD began 18 scans and 40 guesses with the bonds half made, and refined the lowest, which it also tried at 24 other places. Another learned potential climbed from 32 copies of the lowest tops. DFT tried 3 of the lowest paths, and a lower one may exist. Moves between sites and conformers are taken to be faster than the step. One calculator jumped between all these structures, which is the likely cause of any warning on its trajectory's energy.", "known_errors": ["Against 15 barriers of small molecules on Ru, Rh, Ir and NiAl, derived from measurements (three are those of functionals that match molecular beams, one of them RPBE), the mean absolute error was 0.41 eV (46% of the mean size) in rev-vdW-DF2, 0.50 (55%) in r²SCAN+rVV10, 0.35 (39%) in optB88-vdW and 0.16 (18%) in RPBE. On average rev-vdW-DF2 put the 7 from the gas 0.56 eV (77%) too low, the 5 splittings on the surface 0.29 eV (31%) too low and the 3 recombinations 0.28 eV (22%) too high. In rev-vdW-DF2, 29 differences between them of over 0.2 eV (0.87 on average) were 58% off, and 86% had the right sign. So rev-vdW-DF2 missed our pass mark (0.2 eV and 25%, with differences under 50% off and 85% right in sign). RPBE met it. Trends between faces are barely tested. No measured case had a halogen, a precursor or a large ligand, or was on Mo or a silicide.", "A random 162 steps were searched again on PET-MAD alone, about three times as hard and from another seed. In rev-vdW-DF2 its top was over 0.1 eV lower (about 14% of a typical barrier) in 24, and that much higher in 11. Only 10 of the lower ones were converged saddles that lead to the products, and those were at most 0.5 eV lower.", "As a test of the program alone, VASP made r²SCAN+rVV10 single points on the same structures for 1099 steps of smaller fragments without spin. Its barriers differed from our DFT code's by a mean 0.004 eV (0.6% of their mean size), and by at most 0.03."], "outcome": "The top is a saddle that was converged on DFT's forces, with a negative curvature along its mode. DFT relaxations from its two sides gave the structures before and after it. Those could stop at 0.05 eV/Å, so either may be a shelf and no true minimum.", "top_above_the_reactants_eV": {"rev-vdW-DF2": 0.43, "r²SCAN+rVV10": 0.47, "optB88-vdW": 0.46, "RPBE": 0.5, "range": "0.07 eV, 15% of their mean size (0.04 eV without RPBE)"}, "reaction_energy_eV": {"rev-vdW-DF2": -0.42, "r²SCAN+rVV10": -0.48, "optB88-vdW": -0.37, "RPBE": -0.41, "range": "0.11 eV, 26% of their mean size (0.11 eV without RPBE)", "signs": "agree"}, "rates": {"about": "By transition-state theory, at kT/h over the highest in free energy of the top and the two sides, with no tunnelling, diffusion or count of equivalent paths. Where two fragments meet, a constant is per site, and is to be multiplied by both coverages. The adsorbate's atoms vibrate harmonically on a rigid slab, with imaginary modes and those under 50 cm⁻¹ raised to that, which understates the entropy of what is loosely bound.", "°C": [200, 300, 400], "forward": {"rev-vdW-DF2_zero_point_change_to_the_top_eV": -0.14, "rev-vdW-DF2_prefactor_over_the_top_at_300_°C_per_s": "1.6e+13", "log10_rate_constant_per_s": {"rev-vdW-DF2": [10.0, 10.7, 11.1], "r²SCAN+rVV10": [9.6, 10.3, 10.8], "optB88-vdW": [9.7, 10.4, 10.9], "RPBE": [9.3, 10.1, 10.6], "range": [0.7, 0.6, 0.5], "range_without_RPBE": [0.4, 0.4, 0.3]}}, "backward": {"rev-vdW-DF2_zero_point_change_to_the_top_eV": -0.04, "rev-vdW-DF2_prefactor_over_the_top_at_300_°C_per_s": "1.7e+13", "log10_rate_constant_per_s": {"rev-vdW-DF2": [4.4, 6.0, 7.1], "r²SCAN+rVV10": [3.4, 5.2, 6.4], "optB88-vdW": [4.7, 6.2, 7.3], "RPBE": [3.9, 5.6, 6.8], "range": [1.3, 1.0, 0.9], "range_without_RPBE": [1.3, 1.0, 0.9]}}}, "in_rev-vdW-DF2": {"apart": {"CH3C(CH)CC(CH2)CH3*": "C to 3 Ru (×2); C to 1 Ru (×2); C to 2 Ru; H to 1 Ru", "CH3C(CH)CC(CH)CH3*": "C to 3 Ru (×3); C to 1 Ru (×2)", "H*": "H to 3 Ru"}, "along_the_path": {"before": {"eV_against_the_top_on_the_structures_mesh": -0.2, "parting_C10–H11_Å": 1.16, "bonded": "C to 3 Ru; C to 1 Ru (×2); C to 2 Ru (×2); H to 1 Ru"}, "top": {"eV_against_the_top_on_the_structures_mesh": 0.0, "parting_C10–H11_Å": 1.54, "bonded": "C to 3 Ru (×2); C to 1 Ru (×2); C to 2 Ru; H to 1 Ru"}, "after": {"eV_against_the_top_on_the_structures_mesh": -0.65, "parting_C10–H11_Å": 2.72, "bonded": "C to 3 Ru (×2); C to 1 Ru (×2); C to 2 Ru; H to 3 Ru"}}, "at_the_top": {"bonds_to_the_slab_Å": {"C1–Ru(s)": [2.06, 2.21, 2.52], "C3–Ru(s)": [2.26], "C8–Ru(s)": [2.01, 2.17], "C9–Ru(s)": [2.38], "C10–Ru(s)": [2.1, 2.17, 2.4], "H11–Ru(s)": [1.67]}, "own_bonds_Å": {"C1–C3": 1.44, "C3–C4": 1.51, "C3–C8": 1.43, "C8–C9": 1.46, "C9–C10": 1.45, "C9–C13": 1.51}, "bader_charge_e": -0.92, "bader_charges_e": {"C1": -0.35, "C3": -0.04, "C4": 0.03, "C8": -0.3, "C9": -0.05, "C10": -0.34, "C13": 0.03}, "work_function_eV": {"clean": 5.2, "with_it": 4.09}, "d_band_centre_of_the_bonded_atoms_when_clean_eV": -1.38, "largest_move_of_a_slab_atom_Å": 0.13, "wavenumbers_cm-1": "825i 99 115 127 151 162 202 233 256 279 322 346 376 465 506 527 555 586 615 760 806 834 897 958 986 994 999 1041 1090 1219 1231 1271 1346 1349 1389 1420 1427 1429 1433 1805 2718 2831 2912 2933 2989 2993 3020 3025", "structure_Å": "C1 0.00 0.00 1.46; H2 -0.67 0.73 1.97; C3 1.20 -0.30 2.18; C4 1.54 0.35 3.50; H5 1.20 -0.29 4.33; H6 2.62 0.50 3.61; H7 1.04 1.32 3.59; C8 2.12 -1.16 1.51; C9 3.44 -1.65 1.87; C10 4.58 -0.92 1.37; H11 4.25 0.59 1.42; H12 5.48 -0.93 2.05; C13 3.59 -2.57 3.06; H14 3.49 -1.99 4.00; H15 4.57 -3.07 3.06; H16 2.81 -3.35 3.06; Ru(s) -0.59 1.73 -0.27; Ru(s) -0.58 -0.98 -0.26; Ru(s) 1.69 0.42 0.10; Ru(s) 1.64 -2.45 0.04; Ru(s) 4.31 -2.36 -0.23; Ru(s) 4.33 0.40 -0.24; Ru(s) 6.56 -1.01 0.02"}}, "run_times": ["a search for a fragment's poses with the learned potential PET-MAD (72 atoms): 440 s on 16 vCPUs (AMD EPYC).", "a search for a step's saddles with the learned potential PET-MAD (72 atoms): 807 s on 16 vCPUs (Intel Xeon).", "rev-vdW-DF2 search for a saddle and its ends in our DFT code, with the learned potential PET-MAD choosing the steps, 2 runs (72 atoms): 260 to 711 s each on 16 vCPUs (AMD EPYC).", "rev-vdW-DF2 relaxation of a slab in our DFT code (56 atoms): 27 s on 16 vCPUs (AMD EPYC).", "rev-vdW-DF2 single point on a slab in our DFT code, with a search for lower electronic states, 3 runs (56 to 72 atoms): 19 to 386 s each on 16 vCPUs (AMD EPYC).", "r²SCAN+rVV10 single point on a slab in our DFT code, with a search for lower electronic states, 2 runs (56 to 72 atoms): 107 to 109 s each on 16 vCPUs (AMD EPYC).", "optB88-vdW single point on a slab in our DFT code, with a search for lower electronic states, 2 runs (56 to 72 atoms): 44 to 68 s each on 16 vCPUs (AMD EPYC, Intel Xeon).", "RPBE single point on a slab in our DFT code, with a search for lower electronic states, 2 runs (56 to 72 atoms): 29 to 33 s each on 16 vCPUs (AMD EPYC).", "searches for saddles and their ends with a learned potential, and not DFT (72 atoms): 14 s on one shared H100.", "rev-vdW-DF2 force constants of an adsorbate by finite differences in our DFT code, 3 runs (72 atoms): 353 to 659 s each on 16 vCPUs (AMD EPYC, Intel Xeon)."]}